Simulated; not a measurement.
{"formula": "CrFe2CoP2", "space_group": "Pmc2_1", "property": "magnetic moments under pressure", "method": {"name": "r²SCAN, from cells of slightly less and more volume with the shape and atoms relaxed, at 0 K", "program": "dft", "known_error": "In our tests of r²SCAN on three strongly magnetic metals, the net moment's fall with pressure was within 12% of the measured one in two of them, but three times too small in YFe₂, and in 29 crystals whose d ln m/d ln V was 1 or more, another meta-GGA found no magnetic order in half, and typically differed by a factor of two in the rest."}, "notes": ["The remaining notes are on the crystal's structure and ground state.", "r²SCAN puts the magnetic metals Cr, Fe and Co too low in energy beside many of their compounds, so one that has been made can seem unstable, most of all where that element is among its competing phases.", "A non-collinear magnetic order, of which none was calculated, may be lower.", "r²SCAN can give a metal moments that are too large, or that the real one lacks, and can choose the wrong order."], "caution": "The crystal's structure or ground state is in some doubt; see the notes after the results.", "values": {"log_moment_slope_with_log_volume": 2.3, "hydrostatic_bulk_modulus_GPa": 148}, "structure": {"cell": {"a": 3.575, "b": 6.584, "c": 5.786}, "sites": [["Cr", "2a", 0, 0.0731, 0], ["Fe", "2b", 0.5, 0.1923, 0.3306], ["Fe", "2b", 0.5, 0.4162, 0.9496], ["Co", "2a", 0, 0.3141, 0.6237], ["P", "2a", 0, 0.3767, 0.2475], ["P", "2b", 0.5, 0.1274, 0.7072]], "relaxed_in": "r²SCAN", "starting_structure": "a calculated one, made by putting other elements into a structure from the Materials Project or the Crystallography Open Database and relaxing it with the learned potential PET-OMat"}, "ground_state": {"method": "r²SCAN", "program": "dft", "energy_above_hull_meV_per_atom": 40, "magnetic_order": "antiferromagnetic"}, "notes_on_the_results": {"notes": ["With 2% less and more volume (steps of 0.02 in ln V), and the shape and atoms relaxed, in the same magnetic order, the pressure changes by +2.95 and −2.95 GPa, which is a bulk modulus of 148 GPa. Each 1% of volume changes a by 0.43%, b by 0.27% and c by 0.30%.", "The integral of the spin density's size, which is 1.26 μB per atom, changes by −5.15% when squeezed and by +4.06% when stretched, so d ln m/d ln V is 2.30.", "The remaining notes are on the crystal's structure and ground state.", "In its magnetic order, a distortion strains the crystal by up to 0.4% and shifts atoms by up to 0.03 Å, which is averaged out in the structure that is given."]}, "run_times": {"this_property": ["r²SCAN relaxation in a fixed cell, 9 runs (24 atoms, 320 k-points, spin-polarised): from 96 s (1 step) to 4.3 min (5 steps) on 16 vCPUs (AMD EPYC), summing to 27 min."]}}